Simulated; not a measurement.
{"formula": "Sc6RuZn3", "space_group": "P2_1/m", "property": "Bader charges", "method": {"name": "r²SCAN, with Bader's analysis of the density", "program": "our DFT code", "known_error": "In our tests on over 100 crystals, our DFT code's and VASP's mean charges of an element differed by 0.01 e in the median, and by about 0.3 e at most, in perchlorates, where our DFT code's match a calculation with all the electrons."}, "notes": ["Sites are numbered by element in the order of the structure's list, and are given only where an element's atoms differ by 0.05 e or more.", "A Bader charge is not an oxidation state: in a salt it's usually smaller, and in an alloy it also counts how the atoms share the space.", "Our own script averages the atoms' charges, and gives any maximum of the density on a bond between two like atoms of a non-metal or metalloid to those atoms.", "Electrons between the atoms, as in an electride, count as an atom's unless the density has a maximum there."], "values": {"mean_charges_e": {"Sc": 1.34, "Ru": -2.81, "Zn": -1.73}, "charges_of_unlike_sites_e": {"Sc1": 1.35, "Sc2": 1.44, "Sc3": 1.21, "Sc4": 1.26, "Sc5": 1.4, "Sc6": 1.36, "Zn1": -1.42, "Zn2": -2.19, "Zn3": -1.58}, "mean_basin_volumes_Å3": {"Sc": 12.9, "Ru": 32.3, "Zn": 27.4}}, "structure": {"cell": {"a": 8.228, "b": 4.738, "c": 10.433, "beta": 109.11}, "sites": [["Sc", "2e", 0.0252, 0.25, 0.4099], ["Sc", "2e", 0.2662, 0.25, 0.0031], ["Sc", "2e", 0.3751, 0.25, 0.3404], ["Sc", "2e", 0.3842, 0.25, 0.6374], ["Sc", "2e", 0.6523, 0.25, 0.1728], ["Sc", "2e", 0.8302, 0.25, 0.834], ["Ru", "2e", 0.5409, 0.25, 0.9015], ["Zn", "2e", 0.093, 0.25, 0.7201], ["Zn", "2e", 0.7314, 0.25, 0.5299], ["Zn", "2e", 0.9809, 0.25, 0.1322]], "relaxed_in": "r²SCAN", "starting_structure": "a calculated one from the Alexandria database"}, "ground_state": {"method": "r²SCAN", "program": "our DFT code", "energy_above_hull_meV_per_atom": 32, "magnetic_order": "none"}, "run_times": {"this_property": ["Our DFT code, r²SCAN single point with Bader charges (20 atoms, 240 k-points): 86 s on 16 vCPUs (Intel Xeon)."]}}